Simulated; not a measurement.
{"material": "amorphous SiO₂/largely crystalline HfO₂ with an oxide layer of 50% Gd and 50% Sm, at 3.6×10¹⁴ cations/cm²", "family": "thinner and thicker dipole layers between amorphous silica and largely crystalline hafnia", "design": {"dopant": "Sm", "codopant": "Gd", "share": 50, "cations": 4}, "added_cations_1e14_per_cm2": {"Gd": 1.81, "Sm": 1.81}, "method": "Learned potentials made this structure. NEP89 quenched the two films, and PET-MAD relaxed them, and then, with every mass set to 25 u, melted the middle of the stack at 5000 K, held it at 3200 K for 4.5 ps, cooled it to 1400 K in 9 ps and then to 100 K, and relaxed it. r²SCAN in VASP at 420 eV (PAW, Γ point, dipole correction) then relaxed it for up to 12 steps, towards 0.12 eV/Å. Atoms tagged 0 stayed where the potentials put them, and those tagged 2 moved as one body. A threshold shift is the vacuum step of a blank, which is the same stack with a layer of HfO₂, less this stack's. The learned potential is poor for open 4f shells, so it melted Y in place of Gd, and only the DFT relaxation tells the two apart. There Gd is trivalent, with its 4f electrons held in the core, so their levels are left out of the gap. The learned potential is poor for open 4f shells, so it melted Y in place of Sm, and only the DFT relaxation tells the two apart. There Sm is trivalent, with its 4f electrons held in the core, so their levels are left out of the gap. Our DFT code has no PAW file of Eu, Gd or Yb with 4f in the core, so VASP calculated these cells. The undoped ones are our DFT code's. The blank's layer has as many cations as this one. What HSE06 adds to the blank is taken from a blank with eight. No cell was tested for whether bonds still join the silica to the hafnia.", "check_against_measurements": "At this dose the method failed its check. With La, Al and Y, mean shifts from the blank were 0.165 V off, where predicting no shift gives 0.166, though the three came out in the measured order. From the stack with no layer, which wasn't the check's zero, they were 0.05 V off. The measured values were interpolated or scaled from other doses, and the other elements and quantities are unchecked at this one. Measured with Gd alone, in other stacks: about −0.35 V from a cap of unknown dose, though +0.11 V without the gate's silicon overlayer (Caraveo-Frescas et al., Applied Physics Letters, 2012). No measured shift was compared for Sm.", "limits": "There is no silicon channel, gate metal or fixed charge, and the layer was put at the interface by hand. The potentials have no explicit long-range electrostatics. PET-MAD's energies favour large dipoles more than r²SCAN's do, so it probably exaggerates differences between layers. The slab's free faces can set its gap. The melt's height is fixed by an assumed volume for each oxide, which the added thickness mostly repeats.", "note": "This is one small glass. Its step scatters from glass to glass by 0.6 to 1.2 V, depending on the layer, so only the mean of many is a prediction. A state's shares are of its weight inside VASP's PAW spheres, and another division would give other shares.", "caution": "Some of these results are doubtful; see the notes after them.", "zero_of_the_shifts": "The blank only adds HfO₂ to HfO₂, which should shift nothing, yet its vacuum step lies 0.21 ± 0.05 V from that of the stack with no layer, for an unknown cause. So the zero of these shifts is unsure by about that much, and those from the blank were mostly more negative than the measured ones.", "threshold_shift_of_all_cells_V": {"mean": -0.301, "standard_error": 0.076, "cells": 128, "mean_from_the_stack_with_no_layer": -0.088}, "r2SCAN": {"vacuum_step_hafnia_less_silica_eV": -1.367, "slab_gap_eV": 4.324, "highest_filled_state_shares": {"O": 0.92, "Si": 0.0, "Hf": 0.06, "Sm": 0.02, "Gd": 0.0}, "lowest_empty_state_shares": {"O": 0.16, "Si": 0.0, "Hf": 0.77, "Sm": 0.04, "Gd": 0.02}, "threshold_shift_V": -0.713, "largest_force_left_eV_per_angstrom": 0.511, "dopants": {"Gd": {"effective_coordination_number": 5.51, "oxygen_bond_angstrom": 2.289, "share_of_its_oxygens_on_Si": 0.56, "share_of_its_oxygens_on_Hf": 0.56}, "Sm": {"effective_coordination_number": 4.97, "oxygen_bond_angstrom": 2.305, "share_of_its_oxygens_on_Si": 0.5, "share_of_its_oxygens_on_Hf": 0.5}}, "Si_O_Si_bridges": 43, "oxygens_on_one_Si": 10, "O_O_bonds": 0}, "structure_from_the_learned_potentials": {"cell_angstrom": [10.5, 10.5, 28.0], "elements": "O O O O O Si O Si O O O O Si O Si O Si O Si O O O O Si O Si Si Si O Si O O O Si O Si Si O Si Si O O Si O O Si O Si O O O O O O O Si Si O O O O Si O O O O O O Si O O Si O Hf O O O O Hf Hf O O Hf O O Hf O O Hf O Hf O O O O O Hf O Hf O O O O O O O Hf O O O Hf Hf Hf O O Hf O Hf Hf O O O Hf Hf Hf O O O O O O Hf Hf Hf O O Hf O O O O O O Hf O Sm O Gd Sm O O Gd O O", "tags": "0001011101010110011000000001011011100000001011011100110001011111101111011222212112112211212122221211222212212112211212122211112221121112111112121111111111", "positions_angstrom": [[1.98, 3.914, 8.06], [7.871, 2.614, 8.178], [5.545, 5.747, 6.682], [5.709, 8.262, 10.702], [4.013, 0.08, 6.102], [2.794, 1.904, 11.574], [3.335, 5.849, 9.79], [0.513, 5.996, 11.413], [9.98, 6.447, 5.3], [6.612, 0.724, 12.071], [4.756, 4.007, 8.449], [5.153, 4.201, 10.85], [0.583, 4.335, 8.789], [7.242, 9.962, 9.693], [9.467, 9.727, 13.406], [0.914, 9.46, 9.039], [7.845, 2.907, 6.563], [1.103, 5.548, 12.85], [2.34, 10.088, 9.515], [8.814, 4.104, 6.042], [8.344, 1.584, 5.727], [6.611, 7.559, 8.359], [1.002, 4.284, 5.646], [5.262, 9.753, 6.718], [1.362, 9.98, 6.526], [8.335, 0.04, 6.25], [10.143, 5.045, 6.14], [1.023, 1.302, 14.007], [5.351, 8.254, 6.094], [5.661, 4.481, 12.301], [8.572, 10.464, 14.555], [2.798, 0.661, 8.353], [9.4, 6.17, 11.498], [7.777, 0.187, 11.038], [4.219, 1.66, 12.306], [9.176, 7.733, 5.938], [5.084, 4.227, 6.88], [10.095, 8.07, 7.235], [2.203, 3.553, 6.472], [0.196, 9.522, 7.591], [6.27, 3.27, 6.312], [4.989, 9.603, 8.305], [5.642, 1.574, 13.054], [9.394, 0.018, 7.505], [8.668, 1.42, 10.487], [3.911, 4.304, 9.807], [2.123, 1.965, 6.167], [2.904, 7.283, 10.528], [8.661, 9.687, 11.982], [3.619, 7.293, 11.95], [6.756, 10.362, 6.589], [8.835, 9.25, 5.321], [3.144, 8.687, 9.754], [0.372, 0.023, 13.24], [10.26, 2.956, 8.962], [2.582, 0.539, 6.754], [6.294, 7.138, 6.812], [1.748, 2.2, 12.814], [7.734, 7.048, 6.131], [6.967, 5.494, 12.156], [8.32, 3.966, 10.485], [8.484, 4.871, 11.827], [6.173, 3.165, 13.133], [1.295, 7.283, 10.843], [2.342, 0.522, 10.844], [10.331, 5.324, 7.743], [2.94, 3.141, 10.496], [0.765, 4.874, 10.271], [8.759, 2.716, 9.529], [5.547, 1.09, 14.592], [3.7, 4.014, 6.064], [6.106, 8.835, 9.286], [7.366, 0.835, 17.119], [1.904, 7.359, 21.172], [5.401, 0.676, 22.7], [0.153, 0.989, 20.874], [5.4, 3.483, 22.638], [1.984, 5.408, 15.401], [8.904, 2.109, 21.167], [5.53, 1.369, 16.576], [7.181, 7.83, 17.01], [1.901, 0.676, 22.695], [1.681, 6.053, 17.224], [5.445, 2.218, 18.965], [5.405, 8.736, 22.646], [5.405, 7.36, 21.177], [1.749, 9.854, 18.216], [0.281, 1.593, 17.275], [3.654, 10.024, 22.272], [1.813, 7.473, 19.018], [0.155, 10.026, 22.27], [5.586, 4.864, 18.772], [3.653, 0.99, 20.88], [8.904, 5.924, 22.697], [5.399, 5.922, 22.7], [7.158, 8.768, 20.695], [9.125, 0.796, 16.275], [0.153, 6.242, 20.878], [7.146, 3.403, 18.475], [9.565, 9.516, 16.96], [1.902, 5.922, 22.693], [3.653, 6.243, 20.877], [1.9, 3.483, 22.633], [7.153, 6.244, 20.884], [6.594, 3.178, 16.482], [3.647, 3.512, 20.683], [0.151, 4.772, 22.262], [2.027, 0.841, 15.204], [0.153, 8.763, 20.692], [2.236, 4.733, 18.593], [3.956, 3.707, 18.623], [3.65, 4.773, 22.264], [5.402, 2.108, 21.171], [8.937, 2.53, 18.997], [4.813, 5.35, 13.335], [7.155, 10.026, 22.276], [5.267, 7.631, 18.984], [1.902, 2.108, 21.164], [5.357, 7.556, 16.004], [1.907, 8.734, 22.641], [8.902, 3.484, 22.636], [0.148, 3.514, 20.679], [0.317, 3.234, 18.508], [8.81, 7.64, 15.651], [2.3, 1.011, 17.183], [3.773, 2.496, 16.938], [7.152, 3.517, 20.685], [7.154, 0.994, 20.886], [8.905, 8.735, 22.649], [9.743, 8.248, 13.996], [4.216, 10.316, 17.344], [7.152, 4.774, 22.269], [7.092, 6.652, 18.619], [3.522, 8.696, 18.508], [8.899, 7.52, 19.116], [8.908, 0.677, 22.697], [0.064, 8.592, 18.48], [2.072, 2.194, 18.988], [4.407, 8.046, 14.349], [6.985, 7.343, 14.557], [8.067, 5.079, 18.036], [3.662, 8.766, 20.69], [0.102, 7.268, 16.946], [8.905, 7.362, 21.177], [10.338, 2.164, 14.737], [5.77, 7.581, 12.666], [8.922, 5.709, 15.386], [2.952, 6.454, 13.837], [6.972, 4.796, 14.984], [8.88, 4.143, 13.183], [3.382, 7.458, 16.934], [0.06, 4.422, 14.661], [0.235, 4.449, 17.01], [5.351, 5.688, 16.06]]}, "structure_after_r2SCAN": {"cell_angstrom": [10.5, 10.5, 28.0], "elements": "O O O O O Si O Si O O O O Si O Si O Si O Si O O O O Si O Si Si Si O Si O O O Si O Si Si O Si Si O O Si O O Si O Si O O O O O O O Si Si O O O O Si O O O O O O Si O O Si O Hf O O O O Hf Hf O O Hf O O Hf O O Hf O Hf O O O O O Hf O Hf O O O O O O O Hf O O O Hf Hf Hf O O Hf O Hf Hf O O O Hf Hf Hf O O O O O O Hf Hf Hf O O Hf O O O O O O Hf O Sm O Gd Sm O O Gd O O", "tags": "0001011101010110011000000001011011100000001011011100110001011111101111011222212112112211212122221211222212212112211212122211112221121112111112121111111111", "positions_angstrom": [[1.98, 3.914, 8.06], [7.871, 2.614, 8.178], [5.545, 5.747, 6.682], [5.691, 8.455, 10.667], [4.013, 0.08, 6.102], [2.854, 1.91, 11.518], [3.299, 5.891, 9.658], [0.57, 5.991, 11.435], [9.98, 6.447, 5.3], [6.688, 0.719, 11.839], [4.756, 4.007, 8.449], [5.083, 4.462, 10.948], [0.583, 4.335, 8.789], [7.376, 9.914, 9.523], [9.639, 9.549, 13.168], [0.914, 9.46, 9.039], [7.845, 2.907, 6.563], [1.218, 5.564, 12.847], [2.341, 10.087, 9.519], [8.814, 4.104, 6.042], [8.344, 1.584, 5.727], [6.611, 7.559, 8.359], [1.002, 4.284, 5.646], [5.262, 9.753, 6.718], [1.362, 9.98, 6.526], [8.335, 0.04, 6.25], [10.143, 5.045, 6.14], [1.103, 1.129, 13.809], [5.351, 8.254, 6.094], [5.688, 4.473, 12.402], [8.857, 10.086, 14.524], [2.798, 0.661, 8.353], [9.443, 6.073, 11.532], [7.868, 0.113, 10.893], [4.272, 1.571, 12.213], [9.176, 7.733, 5.938], [5.084, 4.227, 6.88], [10.095, 8.07, 7.235], [2.203, 3.553, 6.472], [0.196, 9.522, 7.591], [6.27, 3.27, 6.312], [4.989, 9.603, 8.305], [5.727, 1.479, 12.882], [9.394, 0.018, 7.505], [8.801, 1.334, 10.407], [3.926, 4.377, 9.8], [2.123, 1.965, 6.167], [2.935, 7.27, 10.525], [8.644, 9.547, 11.87], [3.748, 7.111, 11.9], [6.756, 10.362, 6.589], [8.835, 9.25, 5.321], [3.149, 8.703, 9.796], [0.396, 0.025, 12.848], [10.26, 2.956, 8.962], [2.582, 0.539, 6.754], [6.294, 7.138, 6.812], [1.84, 2.21, 12.797], [7.734, 7.048, 6.131], [7.089, 5.362, 12.266], [8.292, 3.894, 10.464], [8.566, 4.733, 11.824], [6.196, 3.064, 13.045], [1.331, 7.298, 10.882], [2.328, 0.555, 10.815], [10.331, 5.324, 7.743], [3.012, 3.165, 10.484], [0.795, 4.877, 10.268], [8.78, 2.672, 9.509], [5.767, 0.829, 14.359], [3.7, 4.014, 6.064], [6.14, 8.871, 9.232], [7.73, 0.984, 16.916], [2.26, 6.917, 20.842], [5.758, 0.234, 22.37], [0.51, 0.548, 20.543], [5.757, 3.041, 22.308], [2.37, 5.004, 15.214], [9.261, 1.667, 20.837], [5.773, 1.05, 16.334], [7.676, 7.867, 16.891], [2.258, 0.234, 22.365], [1.995, 5.702, 16.985], [5.736, 1.749, 18.658], [5.762, 8.294, 22.316], [5.761, 6.918, 20.846], [2.182, 9.454, 17.96], [0.65, 1.379, 17.01], [4.011, 9.583, 21.941], [2.152, 7.05, 18.72], [0.512, 9.585, 21.939], [5.882, 4.41, 18.588], [4.01, 0.549, 20.55], [9.26, 5.482, 22.367], [5.755, 5.481, 22.37], [7.514, 8.326, 20.365], [9.463, 0.618, 16.117], [0.51, 5.801, 20.548], [7.442, 2.945, 18.17], [9.957, 9.375, 16.88], [2.258, 5.481, 22.363], [4.01, 5.801, 20.547], [2.256, 3.042, 22.302], [7.509, 5.802, 20.554], [6.383, 2.96, 16.305], [4.003, 3.071, 20.352], [0.507, 4.33, 21.932], [2.063, 0.443, 14.935], [0.51, 8.322, 20.362], [2.593, 4.304, 18.274], [4.309, 3.272, 18.326], [4.006, 4.331, 21.934], [5.759, 1.667, 20.841], [9.314, 2.223, 18.696], [4.994, 5.341, 13.559], [7.511, 9.584, 21.946], [5.606, 7.232, 18.706], [2.259, 1.666, 20.834], [5.833, 7.837, 15.859], [2.263, 8.292, 22.311], [9.259, 3.043, 22.306], [0.505, 3.072, 20.349], [0.687, 2.961, 18.265], [9.178, 7.662, 15.396], [2.476, 0.607, 16.908], [3.98, 1.932, 16.68], [7.508, 3.075, 20.355], [7.51, 0.552, 20.556], [9.262, 8.294, 22.319], [10.154, 8.102, 13.673], [4.846, 9.642, 16.931], [7.508, 4.332, 21.938], [7.342, 6.273, 18.11], [3.864, 8.229, 18.209], [9.304, 7.004, 18.758], [9.265, 0.235, 22.367], [0.38, 8.198, 18.211], [2.386, 1.794, 18.712], [4.71, 8.122, 14.264], [7.316, 7.634, 14.436], [8.197, 4.602, 17.39], [4.019, 8.325, 20.36], [0.562, 7.098, 16.542], [9.261, 6.92, 20.847], [10.412, 1.909, 14.637], [5.997, 7.564, 12.55], [9.204, 5.745, 15.092], [3.079, 6.614, 13.942], [7.23, 4.633, 15.032], [9.046, 3.893, 13.085], [3.653, 7.094, 16.582], [0.302, 4.249, 14.491], [0.459, 4.28, 16.853], [6.088, 5.96, 16.324]]}, "notes_on_the_results": {"known_limit": "Where our DFT code holds a lanthanide's 4f shell in the core, it uses pslibrary's PAW files with an added f projector. That projector was set by agreement with VASP, so a repeat in VASP isn't wholly independent. "}, "run_times": ["melt and quench of 2 cells with the learned potential PET-MAD, 64 runs (154 atoms): 2,703 to 4,880 s each on 4 vCPUs (AMD EPYC).", "r²SCAN relaxation in VASP, 128 runs (154 atoms): 825 to 3,685 s each on 16 vCPUs (AMD EPYC, Intel Xeon).", "HSE06 single point in VASP, 4 runs (154 atoms): 1,452 to 1,565 s each on 16 vCPUs (AMD EPYC)."]}